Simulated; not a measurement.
{"formula": "PbZnNiO4", "space_group": "Imma", "property": "orbital make-up of the electronic states", "method": {"name": "r²SCAN+U (U = 2.4 eV on Ni), with Löwdin's projections of the states", "program": "our DFT code", "known_error": "In our tests on eleven compounds of Cr to Ni, VASP's U, which acts on other orbitals than our DFT code's, gave the d states 1 to 9 points more of the valence edge, in one made the lowest empty state another band's, and moved the d states' centre up by up to 0.4 eV and the anion's p down by up to 0.6 in the five where those were compared, while another choice of orbitals often changes a share by 10 to 60% of itself."}, "notes": ["Our DFT code projects the states on free atoms' orbitals, made orthogonal by Löwdin's method, and our own script averages over energy, so counts and shares are approximate.", "A shell's centre is the mean energy of the middle 80% of its filled states, over all its element's atoms, and its marks are the means around their 10% and 90% points. Its count includes its share of the bonds, so a formally empty shell has one too.", "What a shell has below the lowest energy that is counted, as in the 2s bands of N, O and F, is left out, so its count can be short.", "In our tests against measurement (in arXiv:1505.05245 and arXiv:2007.11150), r²SCAN put the d states of Zn and Cd 1.6 to 3.2 eV too high.", "Energies are from the valence-band top, and states are counted down to −12 eV, or −17 for Pb 6s and Zn 3d. A shell may have gaps between its marks, so its centre is a mean and needn't be a level. Weight in a distant band can pull a mark far out, and the centre too.", "The U lowers the filled states of the shell that it acts on and raises the empty ones, so these figures depend on its size.", "The shares of the highest filled and the lowest empty state are means over any states that are degenerate with them. Those within 0.3 eV can differ, since a flatter band nearby can outweigh that state.", "These states are calculated without spin–orbit coupling, which would split Pb 6p.", "The remaining notes are on the crystal's structure and ground state.", "In our tests on oxides of divalent Mn or Ni, the gap in r²SCAN with a U was mostly too narrow, by up to 1.8 eV.", "r²SCAN+U can choose the wrong magnetic order, or give one to a crystal that really has none."], "caution": "Some of these results are doubtful; see the notes after them.", "structure": {"cell": {"a": 6.086, "b": 6.424, "c": 8.646}, "sites": [["Pb", "4a", 0, 0, 0], ["Zn", "4e", 0, 0.25, 0.6363], ["Ni", "4c", 0.25, 0.25, 0.25], ["O", "8h", 0, 0.021, 0.2462], ["O", "8i", 0.2458, 0.25, 0.009]], "relaxed_in": "r²SCAN+U (U = 2.4 eV on Ni)", "starting_structure": "a calculated one from the Alexandria database"}, "values": {"filled_shells": {"Pb 6s": {"electrons_per_atom": 0.9, "centre_eV": -7.64, "lower_mark_eV": -8.1, "upper_mark_eV": -4.3}, "Pb 6p": {"electrons_per_atom": 0.9, "centre_eV": -4.31, "lower_mark_eV": -6.0, "upper_mark_eV": -2.1}, "Zn 3d": {"electrons_per_atom": 9.9, "centre_eV": -4.96, "lower_mark_eV": -5.8, "upper_mark_eV": -2.9}, "Ni 3d": {"electrons_per_atom": 8.2, "centre_eV": -2.68, "lower_mark_eV": -5.2, "upper_mark_eV": -1.0}, "O 2p": {"electrons_per_atom": 5.1, "centre_eV": -2.99, "lower_mark_eV": -6.0, "upper_mark_eV": -1.0}}, "shares_within_0.3_eV_of_the_valence_band_top_percent": {"O 2p": 77, "Ni 3d": 20, "Zn 3d": 2, "the rest": 1}, "shares_within_0.3_eV_of_the_conduction_band_bottom_percent": {"O 2p": 34, "Pb 6s": 21, "Ni 3d": 2, "Zn 3d": 1, "Pb 6p": 1, "the rest": 42}, "shares_of_the_highest_filled_state_percent": {"O 2p": 78, "Ni 3d": 20, "Zn 3d": 1, "the rest": 1}, "shares_of_the_lowest_empty_state_percent": {"O 2p": 29, "Pb 6s": 21, "Ni 3d": 2, "the rest": 47}}, "ground_state": {"method": "r²SCAN+U", "program": "our DFT code", "energy_above_hull_meV_per_atom": 13, "magnetic_order": "antiferromagnetic"}, "notes_on_the_results": {"notes": ["The rest of the states lies in shells that aren't named, such as most elements' outer s, or in no orbital, as between the atoms. At the conduction-band bottom it is so large that the named shells are a poor description. Most metals' empty p shells aren't projected on, so their neighbours' counts and shares take in part of that weight.", "The remaining notes are on the crystal's structure and ground state.", "The ground state's band edges weren't searched for again with spin–orbit coupling, so its gap with that may be too wide."]}, "run_times": {"this_property": ["Our DFT code, r²SCAN+U single point with density of states (28 atoms, 100 k-points, 567-point k-mesh for the density of states, spin-polarised): 3.0 min on 16 vCPUs (Intel Xeon)."]}}